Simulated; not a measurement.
{"material": "amorphous Hf₉₀Nb₁₀ oxide", "nominal_atomic_percent": {"Hf": 29.51, "Nb": 3.28, "O": 67.21}, "how_its_cells_were_made": "The learned potential PET-MAD-S 1.6 cooled 6 melts of about 100 atoms (starting temperature 4100 to 4400 K) at 91 to 96 K/ps, with its pressure corrected to DFT's, to 45% of their starting temperature, and then to 300 K in a few ps. VASP, in r²SCAN+rVV10 without spin, then relaxed each glass's atoms and volume at 0 K. Springs kept the hot anions from pairing. So fast a quench leaves more disorder than a real glass has, and the composition may really crystallise or unmix.", "cell": "Number 4 of 6. One cell's values scatter about the glass's.", "atoms_in_the_cell": {"Hf": 29, "Nb": 4, "O": 68}, "structure": {"method": "A learned potential's quench, last relaxed in r²SCAN+rVV10 by our DFT code.", "cubic_cell_side_angstrom": 10.71, "positions_angstrom": {"Hf": [[4.65, 7.62, 1.09], [8.76, 2.9, 10.61], [7.51, 0.92, 6.4], [2.17, 9.49, 4.23], [6.41, 6.09, 8.73], [7.85, 9.05, 1.49], [3.84, 0.33, 1.06], [0.71, 7.19, 7.39], [2.97, 4.19, 0.86], [4.22, 2.09, 3.86], [0.2, 1.14, 6.23], [9.54, 9.44, 4.1], [9.0, 3.89, 6.78], [1.25, 6.52, 3.33], [6.54, 10.46, 9.56], [8.19, 8.62, 7.08], [5.71, 9.84, 4.29], [8.38, 6.27, 4.18], [5.94, 4.4, 5.96], [6.22, 4.73, 1.09], [9.83, 10.2, 9.37], [4.18, 1.0, 6.77], [1.7, 7.82, 10.56], [0.38, 4.68, 9.0], [0.58, 0.4, 1.38], [5.67, 2.79, 9.12], [1.88, 1.79, 8.9], [2.46, 4.2, 6.2], [9.49, 6.21, 1.28]], "Nb": [[3.65, 8.24, 7.24], [0.6, 3.49, 3.52], [7.8, 3.0, 3.36], [4.66, 6.7, 4.07]], "O": [[6.39, 6.23, 4.71], [10.12, 1.39, 10.67], [4.49, 8.31, 5.27], [3.37, 9.01, 0.42], [1.76, 4.7, 2.39], [0.48, 8.26, 3.94], [10.55, 3.01, 5.23], [7.49, 5.52, 7.08], [1.39, 5.28, 4.91], [7.73, 5.39, 2.29], [3.05, 6.31, 0.4], [8.11, 10.41, 8.15], [9.51, 3.18, 2.62], [5.7, 1.01, 5.24], [0.48, 9.47, 10.66], [2.06, 5.62, 7.61], [5.85, 6.46, 0.02], [2.0, 8.2, 6.06], [4.95, 0.4, 2.77], [4.74, 3.8, 0.0], [9.2, 1.9, 6.94], [5.55, 8.14, 2.88], [8.22, 10.27, 10.67], [4.04, 5.46, 5.37], [3.77, 2.18, 8.48], [9.01, 7.7, 5.44], [3.52, 0.12, 4.9], [5.11, 0.94, 10.38], [0.45, 6.63, 9.45], [10.14, 5.52, 3.34], [7.06, 2.97, 6.77], [3.62, 2.48, 1.95], [9.27, 10.34, 5.92], [8.79, 7.72, 2.84], [4.75, 5.68, 2.34], [7.04, 8.02, 8.56], [2.19, 0.91, 0.01], [7.39, 1.8, 9.68], [1.11, 3.21, 7.56], [1.79, 3.6, 10.09], [9.39, 3.6, 8.77], [4.74, 6.97, 7.9], [0.61, 7.07, 1.44], [10.21, 5.54, 7.19], [8.06, 1.54, 4.37], [9.72, 10.16, 2.2], [3.0, 7.57, 3.25], [6.78, 9.59, 6.0], [8.5, 7.55, 0.31], [7.51, 9.8, 3.43], [0.6, 10.71, 4.58], [5.95, 1.0, 7.86], [0.27, 0.62, 8.29], [5.99, 9.19, 0.51], [5.82, 3.43, 3.88], [8.14, 4.31, 4.84], [2.33, 2.88, 4.44], [5.28, 4.47, 7.95], [10.04, 8.59, 8.04], [4.32, 9.84, 7.79], [7.15, 4.42, 9.97], [0.95, 2.07, 2.4], [4.24, 2.97, 5.97], [9.99, 4.61, 0.21], [2.17, 0.97, 6.93], [2.22, 10.29, 2.38], [7.22, 2.9, 1.46], [2.23, 8.19, 8.57]]}}, "density": {"method": "The volume that VASP's r²SCAN+rVV10 gave after the learned potential's quench.", "known_error": "It was 4% from the measured density (root mean square) in 45 oxide glasses and dense films.", "g_per_cm3": 8.97}, "thermal_conductivity": {"method": "Calculated by the harmonic theory of Allen and Feldman, in r²SCAN+rVV10 without spin, by our plane-wave PAW DFT code. That relaxed the cell's atoms again at its volume, to 0.003 eV/Å, and found its force constants by perturbation theory, at 500 eV and Γ. They were interpolated to 4×4×4 wavevectors, with the long-ranged forces of the Born charges. A mode's diffusivity sums its couplings to the others by the heat flux, and we gave that sum's delta function a Gaussian's standard deviation of 1.1 meV, which is four spacings of the lower half of the modes. The modes have Bose–Einstein statistics, and the structure is frozen at every temperature. Anharmonicity, the long free paths of sound waves, any electrons' heat and a film's interfaces are left out.", "known_error": "It usually reads low, and it failed its check on films. For about 55 bulk oxide glasses at room temperature, it gave a median 0.8 of the measured value, and 0.65 to 1.1 for eight in ten. About a quarter of those were measured as diffusivities, which we multiplied by our own heat capacities. For 19 oxide and nitride films the median was 0.8 too, but that range was 0.5 to 1.6, and it predicted the changes between one laboratory's films no better than assuming none. In–Zn and In–Ga–Zn oxides read 0.45 to 0.75, and no oxide of Hf or Zr could be checked. Other temperatures are nearly unchecked, and the cold values can be much lower still, as Si₃N₄'s was at 100 K.", "at_300_k_w_per_m_k": 0.904, "along_x_y_and_z_at_300_k_w_per_m_k": [0.98, 0.86, 0.871], "by_temperature_w_per_m_k": {"100 K": 0.433, "150 K": 0.605, "200 K": 0.737, "250 K": 0.834, "300 K": 0.904, "400 K": 0.992, "500 K": 1.04, "600 K": 1.07}}, "dielectric_response": {"method": "Perturbation theory in r²SCAN+rVV10 by our DFT code, on a shifted 2×2×2 mesh, with the ions' part from the harmonic modes at Γ. One soft mode can dominate that part in a cell.", "known_error": "These weren't themselves checked against measurements. In 356 oxide cells both constants were a median 2% above those of a method in VASP, whose static constant erred by about 25% against measured oxides. That one was 1.6 to 1.8 times too high for five of nine films with much La or Zr, and only 0.4 to 0.6 of the four highest measured constants, those of Nb₂O₅, SrTa₂O₆, LaLuO₃ and a bismuth borate.", "electronic_dielectric_constant": 4.59, "static_dielectric_constant": 25.8, "mean_born_charges_e": {"Hf": 5.21, "Nb": 5.87, "O": -2.57}}, "run_times": ["r²SCAN+rVV10 relaxation, perturbation theory with a field and Allen–Feldman sums in our DFT code (101 atoms): 783 s on 16 vCPUs (AMD EPYC)."]}